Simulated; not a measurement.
{"formula": "SrCuSi4O10", "space_group": "P4/ncc", "property": "a calculation that gave no result", "of": {"calculation": "a search for hops in a learned potential", "settings": {"ion": "Sr", "by": "interstitial"}}, "method": {"name": "a search for hops in a learned potential, for the crystal as relaxed in r²SCAN", "program": "UPET 0.3.1, and the DFT code"}, "notes": ["The remaining notes are on the crystal's structure and ground state.", "r²SCAN can choose the wrong magnetic order, or give one to a crystal that really has none."], "caution": "The crystal's structure or ground state is in some doubt; see the notes after the results.", "structure": {"origin_choice": 2, "cell": {"a": 7.378, "c": 15.669}, "sites": [["Sr", "4b", 0.75, 0.25, 0], ["Cu", "4c", 0.25, 0.25, 0.0887], ["Si", "16g", 0.008, 0.069, 0.3495], ["O", "8f", 0.5341, 0.4659, 0.25], ["O", "16g", -0.0013, 0.2132, 0.8695], ["O", "16g", 0.0158, 0.1356, 0.0863]], "relaxed_in": "r²SCAN", "starting_structure": "a measured one from the Crystallography Open Database"}, "ground_state": {"method": "r²SCAN", "program": "dft", "energy_above_hull_meV_per_atom": 5, "magnetic_order": "ferromagnetic", "kind_of_order_is_decided_in_this_method": false}, "notes_on_the_results": {"notes": ["No barrier is given for interstitial Sr, since the search in the learned potential failed to reach the saddle of a hop that may decide the barrier. So DFT had no sound path to calculate. The search ran in the learned potential PET-OMat, in a supercell of 128 atoms that repeats every 10.4 Å, with the crystal's lattice held. The interstitial and its saddles were then relaxed again in a cell of 256 atoms (14.8 Å), whose energies are given. The potential has no notion of charge. The interstitial can rest in several forms. Form A is at (0.25, 0.25, 0.01), with 6 O at 2.38 to 2.75 Å, 2 more O at 2.80 Å and 1 Cu at 2.92 Å (1 atom of Cu has moved 1.6 Å). Form B, which is 0.31 eV higher, is at (0.25, 0.25, 0.16), with 8 O at 2.40 to 2.70 Å, 1 Cu at 2.92 Å and 4 Si at 3.05 to 3.17 Å (1 atom of Cu has moved 2.0 Å). Energies are counted from the interstitial's lowest form. The interstitial's lowest hops are one from form A to form B, of 5.73 Å, with its saddle at 2.18 eV; one from form A to form A, in which 2 atoms move, but not in step, by 3.69 and 3.69 Å, at 2.20 eV; one from form A to form A, of 5.22 Å along ⟨110⟩, at 2.46 eV in the smaller cell; one from form B to form B, of 5.85 Å, at 3.25 eV; one from form B to form B, in which 2 atoms move together, by 4.42 and 4.33 Å, at 3.43 eV in the smaller cell. A saddle that is given only for the smaller cell couldn't be followed into the larger. Of 9 candidate hops, 6 were followed to a saddle, and 1 of those proved to be several hops in a row. The search dropped 1 of the 9 beforehand, for lying over about 5 eV halfway or for sliding to another resting place. As the potential relaxes them, without DFT, the hops that it followed to a saddle cross the crystal in the ab plane at 2.18 eV, which is at best an upper limit. That figure doesn't count as a value. Halfway along, and roughly relaxed by the potential in the smaller cell, one hop whose saddle wasn't reached lies at 2.13 eV. The search broke down there, so that is no result. Its band had its highest image at 4.48 eV when given up, which is no result either. Every barrier, place, length and energy here, but the perfect crystal's, comes from structures that the learned potential relaxed and DFT didn't. Fixed settings of the search for hops, unless a run says otherwise: BFGS relaxes the defect's forms to 0.015 eV/Å or for 150 steps, whichever comes first. Each hop is first relaxed halfway along, in up to 5 of the roomiest ways past the atoms in between. Only hops that may bear on a barrier, and a few more, get a band, by one of those ways. Another way gets one only if its middle lies below that band's top, so a lower way can be missed. A band starts with 5 to 9 images between its ends, and has springs of 1 eV/Å² and the improved tangent. FIRE moves it to 0.3 eV/Å or for 25 steps, and then, with its top image climbing and looser limits for the others, to 0.04 eV/Å or for 80 steps. A band that passes a resting place is split there. A top image that hasn't settled is then moved on its own, by BFGS. A hop is given up if its ends relax to other places, if over 0.12 eV/Å is left on its top image, or if an atom jumps over 2.2 Å between images. In a larger cell BFGS relaxes each form and saddle to 0.01 eV/Å or for 110 steps, with a saddle kept from moving along its unstable mode, or along its band if none is found. It counts as lost there if its fastest atom's distance to one of its 4 nearest neighbours changes by over 0.3 Å. Any band still running 120 minutes into the search is stopped, and so is any relaxation at 180 minutes. Fixed settings of the denser bands in PET-OMat: up to 12 hops that still have no saddle, and may decide the easiest path or the barrier that was asked for, get such bands from two starts, and keep the lower. Those have 7 to 35 images between their ends, whatever number the run has set, and springs of 5 eV/Å². FIRE moves them whole for up to 250 steps, and only then do their top images climb, by BFGS. They are given up 220 minutes into the search, and in this potential the search's other two limits on time are 180 minutes longer than usual. Within one search, any second potential only recalculates the energies, with no atom moved, and its figures aren't given here.", "The remaining notes are on the crystal's structure and ground state.", "The magnetic order is undecided, since the lowest states are too close to rank with confidence.", "Without a U, the gap in r²SCAN of a compound with moments on an open d shell can be several times too narrow."]}, "run_times": {"this_calculation": ["The learned potential PET-OMat, relaxations and nudged elastic bands for an interstitial's hops, then single points of the smaller cell in MACE-MPA-0 (129 atoms, at least 6 paths, minima and saddles relaxed again with 257 atoms): 4.6 h on 16 vCPUs (Intel Xeon)."]}}